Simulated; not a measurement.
{"title": "On fluorinated monoclinic HfO₂(-111), with 18.3 F per nm², SiCl₃(CH₃) hands one Cl to one Hf atom, and leaves with one of the surface's halogen atoms", "sort": "barrier of a ligand exchange", "process": "A model of a step in thermal atomic layer etching. Materials and reagents are varied systematically, so this pair needn't be a known or workable etch.", "equation": "F* + SiCl₃(CH₃) → Cl* + SiFCl₂(CH₃)", "notation": "A star marks what is bound to the surface. Each gas is the one written molecule, though some would condense or form dimers, as those of Al and Ga do strongly.", "surface": "fluorinated monoclinic HfO₂(-111), with 18.3 F per nm². The reacting atom is one of the top Hf atoms, chosen for its bonds to F. It starts with 5 F and 3 O as neighbours, of which 1 F is terminal. Only paths that hand the ligand to that atom were searched.", "series": [{"series": "On fluorides and fluorinated surfaces, SiCl₃(CH₃) hands one Cl to a metal atom, and leaves with one of the surface's halogen atoms", "what_changes": "the surface", "here": "fluorinated monoclinic HfO₂(-111), with 18.3 F per nm²"}, {"series": "On fluorinated monoclinic HfO₂(-111), with 18.3 F per nm², a reagent hands one Cl to one Hf atom, and leaves with one of the surface's halogen atoms", "what_changes": "the reagent", "here": "SiCl₃(CH₃)"}, {"series": "On fluorinated monoclinic HfO₂(-111), with 18.3 F per nm², a compound of Si hands one Cl to one Hf atom, and leaves with one of the surface's halogen atoms", "what_changes": "the ligands that stay", "here": "SiCl₃(CH₃)"}], "method": {"slab": "The slab was cut from the bulk crystal, with 3 trilayers, of which the lowest is held. Some of the top layer's O were each exchanged for two F, at places that were sought with the learned potential PET-MAD and ranked in r²SCAN+rVV10. That layer is an oxyfluoride, with about a quarter of the F below the surface. Its back has the same ending, which is held too. For this record DFT relaxed all but the 48 held atoms of the slab's 132 (Hf₃₆O₄₈F₄₈), in a periodic cell of 11.87 by 12.09 Å at 114° (1.31 nm²) that is 30 Å high.", "dft": "Plane-wave PAW DFT, with a cutoff of 570 eV (around which the plane waves fade out), the Γ point alone, Gaussian smearing of 0.02 eV and a dipole correction. Each gas is one molecule in a box, at the same cutoff. Structures were converged on r²SCAN+rVV10's own forces, to 0.03 eV/Å unless a doubt says otherwise, by our optimiser, in which a learned potential only chooses the next point. Each energy is then a single point with a search for lower electronic states, magnetic ones included. The values in HSE06-D3(BJ), rev-vdW-DF2, RPBE and ωB97M-V are such single points on r²SCAN+rVV10's structures, and not those methods' own minima or saddles. RPBE has no dispersion term, so can put a state that dispersion binds, as it does a large adsorbed molecule, far too high.", "search": "Paths were searched with the potential PET-MAD (PET-MAD-S 1.6, learned from r²SCAN without spin), with D3(BJ) added. From 45 choices of reacting atoms it relaxed 277 poses with the bonds half made, tried to climb from 45 of them to saddles, and drove the bonds from 20 other starts, and found 43 paths, repeats included. The choices were of these sorts: Si goes to a terminal F of the same Hf atom; Si goes to a terminal F that isn't bonded to that Hf atom; Si goes to a bridging F of the same Hf atom; Si goes to a bridging F that isn't bonded to that Hf atom. 5 of the lowest paths were then tried in DFT. The record gives one that runs downhill from the gas if there is one, and otherwise the lowest, preferring those without side reactions. Each saddle has a negative curvature in DFT, and was followed down on both sides. A lower path, or another reaction altogether, may exist. Any barrier between the gas and the path's start wasn't searched for in DFT. Where a path's products lie above its saddle, it was ranked mostly by their energy in the potential. The potential also searched for deeper bound states, from about 30 starts in which the ligand had already passed. In r²SCAN+rVV10, none had a rise to the products over 0.1 eV above the path's largest.", "zero_point_terms": "They are harmonic, from the vibrations of 10 atoms at and around the reacting bonds, with all the others held.", "warnings": "The optimiser's points go through the program's interface for dynamics, which can warn of a trajectory's energy whenever the search jumps to an unrelated structure. A real change of electronic state at a given structure shows against its single point, and is then listed as a doubt."}, "known_errors": ["This sort missed our check against the temperatures at which chlorosilanes begin to exchange Cl for F on fluoride powders, which tests only an order. Over 14 cases, the path's highest point over the free reagent in r²SCAN+rVV10 put 16 of 22 like pairs (73%) in the measured order, where the mark was 75% and chance gives 50%. No other reagent or sort of surface was tested. Si(CH₃)₄, which doesn't react, lay above SiCl₄ on 5 of the 5 fluorides that have both values, where the mark was 5 of 6. No single step's measured barrier was found.", "A search with twice the effort and another seed led DFT to a highest saddle or a product over 0.1 eV lower in 8 of 28 repeated cases (by up to 1.19 eV), and to another sort of outcome in 3. On bare oxides alone, it found a lower one in 4 of 7. A finer k-mesh changed 14 cases' energies by 0.003 eV on average (0.4% of their mean size), and by at most 0.01.", "Molecules and crystals passed our check of the changes between like cases, against measured or tabulated enthalpies, which include the vibrations that these energies lack. r²SCAN+rVV10's mean errors, with their shares of the enthalpies' mean size, were 0.17 eV (5%) for 19 sublimations of halides, 0.10 eV (9%) for 13 gaseous dimers and adducts, 0.31 eV (33%) for 9 gas reactions that each exchange two to four F for Cl (half of it from InF₃ alone) and 0.33 eV (35%) for 4 reactions that form gaseous acetylacetonates. In the first two groups its values mostly lie above the enthalpies. On r²SCAN+rVV10's structures the four shares were 4, 8, 50 and 52% in HSE06-D3(BJ); 11, 10, 39 and 46% in rev-vdW-DF2; 43, 42, 41 and 53% in RPBE; 4, 5, 35 and 24% in ωB97M-V.", "Energies are electronic ones, extrapolated to no smearing, with no zero-point, thermal or entropy terms and no spin–orbit coupling. They hold for this slab and coverage, and the slab's size wasn't varied for this case."], "doubts": ["Some of these results are doubtful; see the notes after them."], "reacting_bonds": {"site_and_mechanism": "Si goes to a terminal F of the same Hf atom", "bonds_to_form": ["Cl136–Hf112", "Si133–F131"], "bonds_to_break": ["Si133–Cl136"], "bonds_free_to_break_or_stay": ["F131–Hf112"]}, "outcome": "One saddle was found on the path. The step's largest rise is from the adsorbed complex to the products apart.", "values": [{"quantity": "barrier", "definition": "The energy of the saddle less that of the adsorbed complex. The path itself starts 0.12 eV above the latter, and no barrier between those two was calculated.", "eV": {"r²SCAN+rVV10": 1.04, "HSE06-D3(BJ)": 1.11, "rev-vdW-DF2": 1.08, "RPBE": 1.56, "ωB97M-V": 1.03}, "agreement": "The slab's 4 methods with dispersion span 0.08 eV, or 8% of r²SCAN+rVV10's value.", "zero_point_term_to_add_eV": {"r²SCAN+rVV10": 0.01}}, {"quantity": "saddle's energy from the gas", "definition": "The energy of the saddle less that of the reactants apart. It's negative where the saddle lies below the gas's level.", "eV": {"r²SCAN+rVV10": 0.55, "HSE06-D3(BJ)": 0.5, "rev-vdW-DF2": 0.71, "RPBE": 1.89, "ωB97M-V": 0.48}, "agreement": "The slab's 4 methods with dispersion agree on the sign, and span 0.23 eV, or 42% of r²SCAN+rVV10's value. RPBE, without dispersion, has the same sign as r²SCAN+rVV10.", "zero_point_term_to_add_eV": {"r²SCAN+rVV10": 0.03}}, {"quantity": "reverse barrier", "definition": "The energy of the saddle less that of the path's end.", "eV": {"r²SCAN+rVV10": 0.82, "HSE06-D3(BJ)": 0.85, "rev-vdW-DF2": 0.74, "RPBE": 0.63, "ωB97M-V": 0.86}, "agreement": "The slab's 4 methods with dispersion span 0.12 eV, or 15% of r²SCAN+rVV10's value.", "zero_point_term_to_add_eV": {"r²SCAN+rVV10": -0.01}}, {"quantity": "largest rise", "definition": "Each method's own largest rise from one state to a later one, between the reactants and the products, among the states that it calculated. In r²SCAN+rVV10 it's from the adsorbed complex to the products apart.", "eV": {"r²SCAN+rVV10": 1.28, "HSE06-D3(BJ)": 1.32, "rev-vdW-DF2": 1.18, "RPBE": 1.89, "ωB97M-V": 1.26}, "agreement": "The slab's 4 methods with dispersion span 0.14 eV, or 11% of r²SCAN+rVV10's value.", "zero_point_term_to_add_eV": {"r²SCAN+rVV10": -0.01}}, {"quantity": "adsorption energy", "definition": "The energy of the adsorbed complex less that of the reactants apart. It's negative where the gas binds, before it reacts. Only places near the reacting sites were searched.", "eV": {"r²SCAN+rVV10": -0.49, "HSE06-D3(BJ)": -0.6, "rev-vdW-DF2": -0.37, "RPBE": 0.33, "ωB97M-V": -0.54}, "agreement": "The slab's 4 methods with dispersion agree on the sign, and span 0.23 eV, or 47% of r²SCAN+rVV10's value. RPBE, without dispersion, has the opposite sign to r²SCAN+rVV10.", "zero_point_term_to_add_eV": {"r²SCAN+rVV10": 0.02}}, {"quantity": "reaction energy", "definition": "The energy of the products apart less that of the reactants apart. It's negative where the step releases energy. The surface after was relaxed from this path's end, and may not be in its lowest form.", "eV": {"r²SCAN+rVV10": 0.78, "HSE06-D3(BJ)": 0.72, "rev-vdW-DF2": 0.81, "RPBE": 1.17, "ωB97M-V": 0.72}, "agreement": "The slab's 4 methods with dispersion agree on the sign, and span 0.09 eV, or 12% of r²SCAN+rVV10's value. RPBE, without dispersion, has the same sign as r²SCAN+rVV10.", "zero_point_term_to_add_eV": {"r²SCAN+rVV10": 0.01}}, {"quantity": "reaction energy before anything leaves", "definition": "The energy of the path's end less that of the reactants apart.", "eV": {"r²SCAN+rVV10": -0.27, "HSE06-D3(BJ)": -0.35, "rev-vdW-DF2": -0.03, "RPBE": 1.26, "ωB97M-V": -0.38}, "agreement": "The slab's 4 methods with dispersion agree on the sign, and span 0.35 eV, or 130% of r²SCAN+rVV10's value. RPBE, without dispersion, has the opposite sign to r²SCAN+rVV10.", "zero_point_term_to_add_eV": {"r²SCAN+rVV10": 0.04}}, {"quantity": "desorption energy of what leaves", "definition": "The energy of the products apart less that of the path's end. It includes the surface's relaxation afterwards, and no barrier to it was searched for.", "eV": {"r²SCAN+rVV10": 1.05, "HSE06-D3(BJ)": 1.07, "rev-vdW-DF2": 0.84, "RPBE": -0.09, "ωB97M-V": 1.1}, "agreement": "The slab's 4 methods with dispersion agree on the sign, and span 0.26 eV, or 25% of r²SCAN+rVV10's value. RPBE, without dispersion, has the opposite sign to r²SCAN+rVV10.", "zero_point_term_to_add_eV": {"r²SCAN+rVV10": -0.03}}, {"quantity": "reaction energy once the surface has settled", "definition": "The same equation's energy, with the surface after in the lowest form that a separate search found for the ligand on that atom. It was relaxed by DFT, at a cutoff of 570 eV throughout, and no path to it was calculated. This record's doubts don't cover that form.", "eV": {"r²SCAN+rVV10": -0.09, "rev-vdW-DF2": -0.05, "RPBE": 0.11, "HSE06-D3(BJ)": -0.14, "ωB97M-V": -0.12}, "agreement": "The slab's 4 methods with dispersion agree on the sign, and span 0.09 eV. RPBE, without dispersion, has the opposite sign to r²SCAN+rVV10."}], "rate_constants": {"about": "log₁₀ of rates in s⁻¹ over one saddle at one site, by harmonic transition-state theory. Each takes its method's energies, and r²SCAN+rVV10's quantum vibrations of the atoms that the zero-point terms cover, with those under 50 cm⁻¹ raised to that. The spread is that of the methods with dispersion. It isn't the whole error, since tunnelling, other paths, anharmonic motion and the other atoms' entropy are left out. None is given where a barrier is too low for the theory, or from a molecule that the method binds by under 3kT. They haven't been checked against measurements, and aren't rates of growth or etching.", "tables": [{"of": "From the gas over the saddle. It's for a free site and an ideal gas at 1 Torr, and holds while adsorbed molecules mostly desorb again. None is given where they would mostly fill the site. The products lie above this saddle, so the whole step can be far slower.", "rates": [{"celsius": 150, "log10_per_second": {"r²SCAN+rVV10": -7.6, "HSE06-D3(BJ)": -7.1, "rev-vdW-DF2": -9.5, "RPBE": -23.6, "ωB97M-V": -6.8}, "spread_in_decades": 2.7}, {"celsius": 250, "log10_per_second": {"r²SCAN+rVV10": -6.1, "HSE06-D3(BJ)": -5.7, "rev-vdW-DF2": -7.7, "RPBE": -19.1, "ωB97M-V": -5.5}, "spread_in_decades": 2.2}, {"celsius": 350, "log10_per_second": {"r²SCAN+rVV10": -5.1, "HSE06-D3(BJ)": -4.8, "rev-vdW-DF2": -6.5, "RPBE": -16.0, "ωB97M-V": -4.7}, "spread_in_decades": 1.8}]}, {"of": "From the adsorbed complex over the saddle. The molecule can desorb instead, so this doesn't rank gases by how readily they react. The products lie above this saddle, so the whole step can be far slower.", "rates": [{"celsius": 150, "log10_per_second": {"r²SCAN+rVV10": -1.3, "HSE06-D3(BJ)": -2.1, "rev-vdW-DF2": -1.8, "RPBE": null, "ωB97M-V": -1.1}, "spread_in_decades": 1.0}, {"celsius": 250, "log10_per_second": {"r²SCAN+rVV10": 1.0, "HSE06-D3(BJ)": 0.4, "rev-vdW-DF2": 0.6, "RPBE": null, "ωB97M-V": 1.2}, "spread_in_decades": 0.8}, {"celsius": 350, "log10_per_second": {"r²SCAN+rVV10": 2.6, "HSE06-D3(BJ)": 2.1, "rev-vdW-DF2": 2.3, "RPBE": null, "ωB97M-V": 2.8}, "spread_in_decades": 0.7}]}, {"of": "Backwards from the path's end over the saddle. The molecule can desorb instead, so this doesn't rank gases by how readily they react.", "rates": [{"celsius": 150, "log10_per_second": {"r²SCAN+rVV10": 2.6, "HSE06-D3(BJ)": 2.2, "rev-vdW-DF2": 3.5, "RPBE": null, "ωB97M-V": 2.0}, "spread_in_decades": 1.5}, {"celsius": 250, "log10_per_second": {"r²SCAN+rVV10": 4.5, "HSE06-D3(BJ)": 4.1, "rev-vdW-DF2": 5.2, "RPBE": null, "ωB97M-V": 4.0}, "spread_in_decades": 1.2}, {"celsius": 350, "log10_per_second": {"r²SCAN+rVV10": 5.7, "HSE06-D3(BJ)": 5.4, "rev-vdW-DF2": 6.3, "RPBE": null, "ωB97M-V": 5.3}, "spread_in_decades": 1.0}]}]}, "states": {"about": "All of these are r²SCAN+rVV10's, unless a key names another method. An atom's number is its place in the cell, and a bonded neighbour is any atom within about 1.3 times the sum of the covalent radii, which at a saddle can be a mere contact. Energies count from the surface before the step, with any arriving gas far away. An imaginary wavenumber is from DFT's curvature along a direction that the optimiser's model gave, so its size is a lower limit. Stiff vibrations are the harmonic ones above 1300 cm⁻¹, of the atoms around the reacting bonds alone. A slab's gap and edges are those of the whole thin slab at its k-points, surface states and underside included, so they aren't the material's own. Where a molecule has no bound empty level, its LUMO is a state of its box. The dipole is the whole cell's, and is positive where its positive end is on top.", "in_order": [{"state": "the surface before the step", "is": "a minimum", "lengths_Å": {"F131–Hf112": 1.89}, "bonded_neighbours_Å": {"Hf112": "F131 1.89, F102 2.18, F119 2.21, F122 2.32, F116 2.42, O109 2.02, O89 2.15, O86 2.17", "F131": "Hf112 1.89"}, "bader_charges_e": {"Hf112": 2.82, "F131": -0.67}, "gap_eV": {"r²SCAN+rVV10": 5.26, "HSE06-D3(BJ)": 6.45}, "band_edges_from_the_vacuum_eV": {"r²SCAN+rVV10": {"highest_filled": -9.73, "lowest_empty": -4.48}, "HSE06-D3(BJ)": {"highest_filled": -10.62, "lowest_empty": -4.17}}, "dipole_e_Å": 0.02}, {"state": "the arriving gas", "is": "a molecule of SiCH₃Cl₃", "lengths_Å": {"Si133–Cl136": 2.04}, "stiff_vibrations_per_cm": [1443, 1444, 3043, 3127, 3128], "bonded_neighbours_Å": {"Si133": "C137 1.84, Cl135 2.04, Cl134 2.04, Cl136 2.04", "Cl136": "Si133 2.04"}, "bader_charges_e": {"Si133": 2.99, "Cl136": -0.78}, "homo_lumo_gap_eV": {"r²SCAN+rVV10": 7.48, "HSE06-D3(BJ)": 8.03}}, {"state": "the adsorbed complex", "is": "a minimum off the path, the lowest that was found with the gas whole, which may lie at another site", "energy_eV": -0.49, "lengths_Å": {"Si133–Cl136": 2.04, "Cl135–Hf104": 3.53, "Cl135–F125": 2.89}, "stiff_vibrations_per_cm": [1438, 1443, 3041, 3121, 3151], "bonded_neighbours_Å": {"Hf104": "O109 1.96, O83 1.98, O91 2.24, F125 2.02, F117 2.05, F94 2.14, F101 2.35", "F125": "Hf104 2.02, Hf106 2.25", "Si133": "C137 1.83, Cl134 2.03, Cl136 2.04, Cl135 2.07", "Cl135": "Si133 2.07", "Cl136": "Si133 2.04"}, "bader_charges_e": {"Hf104": 2.78, "F125": -0.73, "Si133": 2.99, "Cl135": -0.77, "Cl136": -0.77, "sum over the atoms from the gas": 0.04}, "gap_eV": {"r²SCAN+rVV10": 3.95, "HSE06-D3(BJ)": 4.91}, "dipole_e_Å": 0.1}, {"state": "the path's start", "is": "a minimum", "energy_eV": -0.38, "lengths_Å": {"Cl136–Hf112": 4.03, "Si133–F131": 3.71, "Si133–Cl136": 2.06, "F131–Hf112": 1.89}}, {"state": "the saddle", "is": "a saddle", "energy_eV": 0.55, "lengths_Å": {"Cl136–Hf112": 2.71, "Si133–F131": 1.81, "Si133–Cl136": 2.37, "F131–Hf112": 2.11}, "angles_deg": {"Si133–Cl136–Hf112": 88, "F131–Hf112–Cl136": 63, "Cl136–Si133–F131": 74, "Hf112–F131–Si133": 130}, "imaginary_wavenumber_per_cm": 58, "stiff_vibrations_per_cm": [1443, 1444, 3034, 3125, 3135], "bonded_neighbours_Å": {"Hf112": "O109 2.00, O86 2.19, O89 2.20, F131 2.11, F119 2.15, F102 2.22, F122 2.27, F116 2.44, Cl136 2.71", "F131": "Si133 1.81, Hf112 2.11", "Si133": "F131 1.81, C137 1.86, Cl134 2.03, Cl135 2.11, Cl136 2.37", "Cl136": "Si133 2.37, Hf112 2.71"}, "bader_charges_e": {"Hf112": 2.81, "F131": -0.83, "Si133": 2.98, "Cl136": -0.67}, "gap_eV": {"r²SCAN+rVV10": 3.7, "HSE06-D3(BJ)": 4.62}, "dipole_e_Å": 0.2}, {"state": "the path's end", "is": "a minimum", "energy_eV": -0.27, "lengths_Å": {"Cl136–Hf112": 2.72, "Si133–F131": 1.66, "Si133–Cl136": 3.62, "F131–Hf112": 2.25}, "stiff_vibrations_per_cm": [1436, 1439, 3034, 3118, 3132], "bonded_neighbours_Å": {"Hf112": "O109 2.01, O86 2.09, O89 2.11, F119 2.17, F122 2.21, F102 2.21, F131 2.25, F116 2.64, Cl136 2.72", "F131": "Si133 1.66, Hf112 2.25", "Si133": "F131 1.66, C137 1.82, Cl134 2.01, Cl135 2.02", "Cl136": "Hf104 2.62, Hf112 2.72"}, "bader_charges_e": {"Hf112": 2.8, "F131": -0.86, "Si133": 3.08, "Cl136": -0.64}, "gap_eV": {"r²SCAN+rVV10": 4.64, "HSE06-D3(BJ)": 5.7}, "dipole_e_Å": 0.7, "other_bonds_since_the_reactants": "Hf104–Cl136 formed"}, {"state": "the surface after the step", "is": "a minimum", "lengths_Å": {"Cl136–Hf112": 2.61}, "bonded_neighbours_Å": {"Hf112": "O109 2.00, O86 2.06, O89 2.07, F119 2.18, F102 2.23, F122 2.24, F116 2.48, Cl136 2.61", "Cl136": "Hf112 2.61, Hf104 2.71"}, "bader_charges_e": {"Hf112": 2.76, "Cl136": -0.63}, "gap_eV": {"r²SCAN+rVV10": 4.6, "HSE06-D3(BJ)": 5.68}, "band_edges_from_the_vacuum_eV": {"r²SCAN+rVV10": {"highest_filled": -8.91, "lowest_empty": -4.31}, "HSE06-D3(BJ)": {"highest_filled": -9.64, "lowest_empty": -3.96}}, "dipole_e_Å": 0.2, "other_bonds_since_the_reactants": "Hf104–Cl136 formed"}, {"state": "the leaving gas", "is": "a molecule of SiCH₃Cl₂F", "lengths_Å": {"Si133–F131": 1.58}, "stiff_vibrations_per_cm": [1443, 1446, 3039, 3123, 3130], "bonded_neighbours_Å": {"F131": "Si133 1.58", "Si133": "F131 1.58, C137 1.83, Cl135 2.03, Cl134 2.03"}, "bader_charges_e": {"F131": -0.87, "Si133": 3.1}, "homo_lumo_gap_eV": {"r²SCAN+rVV10": 7.93, "HSE06-D3(BJ)": 8.3}}]}, "structures": {"about": "Positions in Å of the reacting groups and the atoms that hold them, with the vacuum along +z. The minima and saddles are r²SCAN+rVV10's. The slab is periodic in its plane, so two bonded atoms may be printed a cell apart.", "the path's start": "Hf104 -1.82 -0.40 14.58; Hf112 -1.41 3.30 15.03; F131 -1.09 3.85 16.81; Si133 -2.54 2.01 19.69; Cl134 -1.15 3.39 20.23; Cl135 -4.17 2.97 18.95; Cl136 -1.72 0.84 18.21; C137 -3.00 0.94 21.11; H138 -3.43 1.54 21.91; H139 -3.74 0.20 20.79; H140 -2.12 0.42 21.48", "the saddle": "Hf104 -1.83 -0.40 14.56; Hf112 -1.41 3.26 15.13; F131 -0.83 4.36 16.83; Si133 -1.33 4.18 18.56; Cl134 0.58 4.12 19.26; Cl135 -2.03 6.15 18.39; Cl136 -1.72 2.07 17.55; C137 -2.46 3.63 19.93; H138 -2.41 4.37 20.73; H139 -3.49 3.58 19.57; H140 -2.16 2.65 20.30", "the path's end": "Hf104 -1.85 -0.33 14.70; Hf112 -1.45 3.15 14.97; F131 -1.10 4.10 16.97; Si133 -1.51 4.34 18.56; Cl134 -0.11 3.32 19.58; Cl135 -1.31 6.33 18.83; Cl136 -1.58 1.17 16.83; C137 -3.22 3.78 18.83; H138 -3.48 3.92 19.88; H139 -3.91 4.37 18.22; H140 -3.34 2.73 18.57"}, "notes_on_the_results": {"doubts": ["This path leaves the surface 0.87 eV above its lowest form, so its reaction energy, and any rise to its products, overstate what the exchange has to cost."]}, "run_times": ["search for a molecule's low forms with the learned potential OrbMol-v2, 2 runs (8 atoms): 15 to 17 s each on 8 vCPUs (AMD EPYC, Intel Xeon).", "search for the step's paths with the learned potential PET-MAD and D3(BJ) (140 atoms): 8,697 s on 16 vCPUs (AMD EPYC).", "r²SCAN+rVV10 relaxation, with the learned potential PET-MAD choosing the steps, 11 runs (132 to 140 atoms): 49 to 206 s each on 16 vCPUs (AMD EPYC, Intel Xeon).", "r²SCAN+rVV10 single point, with a search for lower electronic states, 14 runs (132 to 140 atoms): 122 to 290 s each on 16 vCPUs (AMD EPYC, Intel Xeon).", "r²SCAN+rVV10 relaxation of a molecule in the DFT code, with the learned potential PET-MAD choosing the steps, 3 runs (8 atoms): 45 to 61 s each on 8 vCPUs (AMD EPYC, Intel Xeon).", "r²SCAN+rVV10 single point of a molecule in the DFT code, with a search for lower electronic states, 5 runs (8 atoms): 56 to 70 s each on 8 vCPUs (AMD EPYC, Intel Xeon).", "r²SCAN+rVV10 search for saddles and their ends in the DFT code, with the learned potential PET-MAD choosing the steps (140 atoms): 2,362 s on 16 vCPUs (AMD EPYC).", "rev-vdW-DF2 single point of a molecule in the DFT code, with a search for lower electronic states, 4 runs (8 atoms): 39 to 59 s each on 8 vCPUs (AMD EPYC, Intel Xeon).", "RPBE single point of a molecule in the DFT code, with a search for lower electronic states, 4 runs (8 atoms): 21 to 33 s each on 8 vCPUs (AMD EPYC, Intel Xeon).", "HSE06-D3(BJ) single point of a molecule in the DFT code, with a search for lower electronic states, 4 runs (8 atoms): 44 to 61 s each on 8 vCPUs (AMD EPYC, Intel Xeon).", "ωB97M-V single point of a molecule in the DFT code, with a search for lower electronic states, 2 runs (8 atoms): 223 to 229 s each on 8 vCPUs (AMD EPYC).", "rev-vdW-DF2 single point, with a search for lower electronic states, 2 runs (132 atoms): 61 to 74 s each on 16 vCPUs (AMD EPYC).", "RPBE single point, with a search for lower electronic states, 2 runs (132 atoms): 55 to 64 s each on 16 vCPUs (AMD EPYC).", "HSE06-D3(BJ) single point, with a search for lower electronic states (132 atoms): 24 s on one H200.", "ωB97M-V single point, with a search for lower electronic states (132 atoms): 54 s on one H200.", "rev-vdW-DF2 single points on 4 structures in the DFT code, with a search for lower electronic states (140 atoms): 474 s on 16 vCPUs (AMD EPYC).", "RPBE single points on 4 structures in the DFT code, with a search for lower electronic states (140 atoms): 270 s on 16 vCPUs (AMD EPYC).", "HSE06-D3(BJ) single points on 4 structures in the DFT code, with a search for lower electronic states (140 atoms): 89 s on one H200.", "ωB97M-V single points on 4 structures in the DFT code, with a search for lower electronic states (140 atoms): 245 s on one H200.", "r²SCAN+rVV10 force constants by finite differences in the DFT code, 5 runs (132 to 140 atoms): 190 to 1,569 s each on 16 vCPUs (AMD EPYC).", "r²SCAN+rVV10 force constants by finite differences in the DFT code, 2 runs (8 atoms): 338 to 445 s each on 8 vCPUs (AMD EPYC, Intel Xeon).", "search for bound states with the learned potential PET-MAD and D3(BJ) (140 atoms): 392 s on 16 vCPUs (AMD EPYC).", "search for low forms with the learned potential PET-MAD and D3(BJ) (132 atoms): 1,632 s on 16 vCPUs (AMD EPYC).", "HSE06-D3(BJ) single point, with a search for lower electronic states (132 atoms): 23 s on one H100.", "ωB97M-V single point, with a search for lower electronic states (132 atoms): 61 s on one H100.", "r²SCAN+rVV10 relaxation of a molecule in the DFT code, with the learned potential OrbMol-v2 choosing the steps, 2 runs (8 atoms): 35 to 36 s each on 16 vCPUs (AMD EPYC).", "a run of the DFT code that needed more memory, 2 runs (8 atoms): 96 to 100 s each on 8 vCPUs (AMD EPYC).", "ωB97M-V single point of a molecule in the DFT code, with a search for lower electronic states, 2 runs (8 atoms): 15 to 22 s each on one H200."]}